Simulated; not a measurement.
{"formula": "Hf4Zn3In", "space_group": "Pmmm", "property": "relaxed structure and formation energy", "method": {"name": "r²SCAN", "program": "dft", "known_error": "On alloys and other crystals with few anions or none in our tests, it missed measured formation enthalpies by 0.05 eV per atom and volumes by 1.5% on average. Its competing phases and elements may have used any of our builds. Put on one zero, their energies agreed within 0.13 meV per atom in nine of ten, but about one magnetic run in fifty ended in another state."}, "notes": ["A learned potential took the relaxation's first steps, and DFT finished it. No distortion of lower symmetry was looked for, except any that an order of spins or orbitals brings, so the crystal may be unstable against one.", "The values with spin–orbit coupling rest on a further run, with no atom moved. All the others leave it out.", "The hull is built from a list of measured and predicted phases of these elements, in the same method. Most of those were relaxed by a learned potential and then loosely by DFT, which in a few left the potential's cell as it was.", "In our tests the cohesive energies of 22 transition metals missed by 0.4 eV per atom on average, and a compound carries its elements' errors in proportion.", "The states at the Fermi level are averaged over about 0.1 eV.", "A label such as Hf1 counts that element's sites, in the structure's order.", "The formation energy is relative to hcp Hf, hcp Zn and tetragonal In.", "Our list of phases has no other structure of this formula, so none was compared."], "caution": "Some of these results are doubtful; see the notes after them.", "structure": {"cell": {"a": 3.953, "b": 4.354, "c": 8.682}, "sites": [["Hf", "1a", 0, 0, 0], ["Hf", "1c", 0, 0, 0.5], ["Hf", "2r", 0, 0.5, 0.2402], ["Zn", "1f", 0.5, 0.5, 0], ["Zn", "2s", 0.5, 0, 0.2439], ["In", "1h", 0.5, 0.5, 0.5]], "relaxed_in": "r²SCAN", "before_relaxation": {"source": "a calculated one from the Alexandria database", "space_group": "Pmmm", "cell": {"a": 3.275, "b": 4.85, "c": 9.602}, "sites": [["Hf", "1a", 0, 0, 0], ["Hf", "1c", 0, 0, 0.5], ["Hf", "2r", 0, 0.5, 0.2368], ["Zn", "1f", 0.5, 0.5, 0], ["Zn", "2s", 0.5, 0, 0.2471], ["In", "1h", 0.5, 0.5, 0.5]]}}, "values": {"formation_energy_eV_per_atom": -0.187, "energy_above_hull_meV_per_atom": 65, "cohesive_energy_eV_per_atom": 4.22, "band_gap_eV": 0.0, "states_at_fermi_level_per_eV_per_atom": 0.65, "unenhanced_sommerfeld_coefficient_mJ_per_K2_per_mol_of_atoms": 1.54, "density_g_per_cm3": 11.39, "volume_Å3_per_atom": 18.68, "magnetic_order": "none", "formation_energy_with_spin_orbit_eV_per_atom": -0.186, "band_gap_with_spin_orbit_eV": 0.0, "states_at_fermi_level_with_spin_orbit_per_eV_per_atom": 0.65, "dimensions_of_bonding": 3, "is_polar": false, "nearest_neighbours_Å": {"Hf–Zn": 2.87, "Hf–In": 2.94}, "neighbours": {"Hf1": "8 Zn (4 at 2.90 and 4 at 2.94 Å) and 4 Hf at 3.01 Å [cuboctahedron]", "Hf2": "4 In at 2.94 Å, 4 Zn at 2.97 Å and 4 Hf at 3.13 Å [cuboctahedron]", "Hf3": "6 Zn (2 at 2.87 and 4 at 2.94 Å), 2 In at 3.00 Å and 4 Hf (2 at 3.01 and 2 at 3.13 Å) [cuboctahedron]", "Zn1": "8 Hf (4 at 2.87 and 4 at 2.94 Å) and 4 Zn at 3.04 Å [cuboctahedron]", "Zn2": "8 Hf (2 at 2.90, 4 at 2.94 and 2 at 2.97 Å), 2 Zn at 3.04 Å and 2 In at 3.11 Å [cuboctahedron]", "In": "8 Hf (4 at 2.94 and 4 at 3.00 Å) and 4 Zn at 3.11 Å [cuboctahedron]"}, "shortest_distances_of_other_pairs_Å": {"In–In": 3.95}, "lowest_mixture_of_other_formulas": [{"formula": "Hf2In", "space_group": "I4/mmm", "share_of_atoms": 0.375, "formation_energy_eV_per_atom": -0.22, "structure_is_by_analogy": true}, {"formula": "Hf6Zn7", "space_group": "R-3m", "share_of_atoms": 0.325, "formation_energy_eV_per_atom": -0.256, "structure_is_from": "OQMD"}, {"formula": "HfZn2", "space_group": "Fd-3m", "share_of_atoms": 0.3, "formation_energy_eV_per_atom": -0.288, "structure_is_from": "the Materials Project"}], "energy_above_that_mixture_meV_per_atom": 65}, "notes_on_the_results": {"notes": ["The crystal's relaxation moved far from the starting structure.", "No lower state came from starting with parallel or opposed spins."]}, "run_times": {"relaxation_and_ground_state": ["The learned potential PET-MAD, first guess at the structure, which DFT may not use (8 atoms): 14 s on 4 vCPUs (AMD EPYC).", "r²SCAN single point, 9 runs: from 12 s (8 atoms, 192 k-points, light settings) to 52 s (16 atoms, 96 k-points, spin-polarised, light settings) on 4 vCPUs (Intel Xeon), summing to 4.4 min.", "r²SCAN single point, 3 runs (16 atoms, 108 k-points, spin-polarised, light settings): 19 to 33 s each on 16 vCPUs (Intel Xeon), summing to 74 s.", "r²SCAN relaxation, 2 runs (8 atoms, 252 k-points): 7 s (2 steps) and 25 s (11 steps) on 16 vCPUs (Intel Xeon).", "r²SCAN single point with band energies (8 atoms, 320 k-points, bands at 264 k-points): 14 s on 16 vCPUs (Intel Xeon).", "r²SCAN single point with density of states (8 atoms, 128 k-points, 1,024-point k-mesh for the density of states): 30 s on 4 vCPUs (Intel Xeon).", "r²SCAN+SOC single point with density of states (8 atoms, 128 k-points, 1,024-point k-mesh for the density of states): 39 s on 16 vCPUs (Intel Xeon).", "Together these used 63 vCPU-minutes."]}}